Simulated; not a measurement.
{"formula": "BaVO3", "space_group": "Pm-3m", "property": "orbital make-up of the electronic states", "method": {"name": "r²SCAN+U (U = 1 eV on V), with Löwdin's projections of the states", "program": "our DFT code", "known_error": "In our tests on eleven compounds of Cr to Ni, VASP's U, which acts on other orbitals than our DFT code's, gave the d states 1 to 9 points more of the valence edge, in one made the lowest empty state another band's, and moved the d states' centre up by up to 0.4 eV and the anion's p down by up to 0.6 in the five where those were compared, while another choice of orbitals often changes a share by 10 to 60% of itself."}, "notes": ["Our DFT code projects the states on free atoms' orbitals, made orthogonal by Löwdin's method, and our own script averages over energy, so counts and shares are approximate.", "A shell's centre is the mean energy of the middle 80% of its filled states, over all its element's atoms, and its marks are the means around their 10% and 90% points. Its count includes its share of the bonds, so a formally empty shell has one too.", "What a shell has below the lowest energy that is counted, as in the 2s bands of N, O and F, is left out, so its count can be short.", "Energies are from the Fermi level, and states are counted down to −12 eV, or −17 for Ba 5p. A shell may have gaps between its marks, so its centre is a mean and needn't be a level. Weight in a distant band can pull a mark far out, and the centre too.", "The U lowers the filled states of the shell that it acts on and raises the empty ones, so these figures depend on its size.", "Densities of states are of both spins, and are converged to about 5%, except beside narrow peaks and in dips. Those at the Fermi level are averaged over about 0.1 eV, so beside a steep edge they take in its tail.", "The rest of the states lies in shells that aren't named, such as most elements' outer s, or in no orbital, as between the atoms. Most metals' empty p shells aren't projected on, so their neighbours' counts and shares take in part of that weight.", "The empty d shell of Ba is projected on for the shares, and not for the counts.", "The d shell of Ba is wide enough to take in part of the neighbours' states, so its weight at the Fermi level can be too high.", "These states are calculated without spin–orbit coupling, which would split Ba 5p.", "The remaining notes are on the crystal's structure and ground state.", "A real form can lie above another if it is made at high pressure or temperature. DFT can also misrank two forms, as r²SCAN puts rutile above anatase, and hcp Co above bcc.", "r²SCAN+U can choose the wrong magnetic order, or give one to a crystal that really has none.", "A U can give moments to a compound with one d electron that really has none, as it does the metal SrVO₃, and VO₂, whose ions really pair."], "caution": "The crystal's structure or ground state is in some doubt; see the notes after the results.", "structure": {"cell": {"a": 3.939}, "sites": [["Ba", "1a", 0, 0, 0], ["V", "1b", 0.5, 0.5, 0.5], ["O", "3c", 0, 0.5, 0.5]], "relaxed_in": "r²SCAN+U (U = 1 eV on V)", "starting_structure": "a calculated one from the Materials Project"}, "values": {"filled_shells": {"Ba 5p": {"electrons_per_atom": 5.9, "centre_eV": -11.55, "lower_mark_eV": -12.0, "upper_mark_eV": -9.1}, "V 3d": {"electrons_per_atom": 3.0, "centre_eV": -3.83, "lower_mark_eV": -5.9, "upper_mark_eV": -0.4}, "O 2p": {"electrons_per_atom": 5.0, "centre_eV": -3.85, "lower_mark_eV": -5.9, "upper_mark_eV": -2.2}}, "states_at_the_fermi_level_per_eV_per_atom": 0.3, "mean_states_per_eV_per_atom_in_ranges_from_the_fermi_level": {"−1.5 to 0 eV": 0.13, "−0.3 to 0 eV": 0.25, "0 to 0.3 eV": 0.4, "0 to 1.5 eV": 0.34}, "shares_at_the_fermi_level_percent": {"V 3d": 70, "O 2p": 26, "Ba 5d": 2, "the rest": 2}, "states_at_the_fermi_level_per_eV_per_atom_of_its_element": {"Ba 5d": 0.029, "V 3d": 1.04, "O 2p": 0.13}}, "ground_state": {"method": "r²SCAN+U", "program": "our DFT code", "energy_above_hull_meV_per_atom": 94, "magnetic_order": "ferromagnetic"}, "notes_on_the_results": {"notes": ["Within 1.5 eV of the Fermi level the density of states, per eV and atom and averaged over about 0.1 eV, is highest (0.75) at +0.40 eV. It stays above half of that from +0.12 to +0.62 eV. Unaveraged, it is under 0.002, as in a gap or a very light band, from about −1.69 to −1.44 eV.", "The remaining notes are on the crystal's structure and ground state.", "Another structure of this formula, one from the Materials Project in space group C2, lies 29 meV per atom below the crystal.", "The lowest calculated mixture of competing phases rests on the fitted energy of V, with which that metal's compounds are usually off by 0.1 eV for each of its atoms, and seldom by over 0.3. Alloys and other metal-rich compounds of V are left out in r²SCAN+U, and one of them might lower the mixture.", "The V ions lie on a symmetry axis and, by a rough count from the net moment, may have their d level partly filled, and no run started from a Jahn–Teller distortion that alternates from ion to ion. So r²SCAN+U could have missed a gap that needs such a distortion, or an order of the orbitals or charges.", "The electrons with a U may settle in several states, and this is the lowest that a search found in this cell.", "The crystal comes out as a metal with its U, which suits insulators: a U favours moments, and an order of charges or orbitals that would open a gap can be missed."]}, "run_times": {"this_property": ["Our DFT code, r²SCAN+U single point with density of states, 2 runs (5 atoms, 9×9×9 k-mesh, 17×17×17 k-mesh for the density of states, spin-polarised): 14 to 23 s each on 4 vCPUs.", "Of these, the runs added for the analysis of the shells used 56 vCPU-seconds.", "Of these, the runs added for the analysis of the Fermi level used 92 vCPU-seconds."]}}